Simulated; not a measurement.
{"series": "CO* → C* + O* on CsCl-type RuSi(110)", "what_changes": "the layer that covers the face", "about": "These values are gathered from the members' own records, and the series may have further members that aren't given here. A pair of members is compared in the methods that have both. The methods disagree on it if two put it in opposite orders, each by more than any stated margin, and it's otherwise too close to tell if one is within that margin. Signs are counted likewise. A percentage is null where the mean size is within the margin. Agreement between methods doesn't show that they're right.", "quantities": [{"quantity": "the top above the free molecule, in eV", "methods_and_checks": ["Plane-wave PAW DFT. rev-vdW-DF2 made the structures and vibrations, from starts that learned potentials proposed, and r²SCAN+rVV10, optB88-vdW and RPBE are single points on those structures. optB88-vdW is close kin to rev-vdW-DF2, so their agreement shows little. RPBE has no dispersion, so it binds large fragments too weakly, to the slab and to each other. A star marks what is adsorbed. Energies are electronic, with no zero-point energy unless they say so. PET-MAD ran with D3 dispersion. A covered cell keeps its whole layer, and no barrier to getting through that is counted. Against 15 barriers of small molecules on Ru, Rh, Ir and NiAl, derived from measurements (three are those of functionals that match molecular beams, one of them RPBE), the mean absolute error was 0.41 eV (46% of the mean size) in rev-vdW-DF2, 0.50 (55%) in r²SCAN+rVV10, 0.35 (39%) in optB88-vdW and 0.16 (18%) in RPBE. On average rev-vdW-DF2 put the 7 from the gas 0.56 eV (77%) too low, the 5 splittings on the surface 0.29 eV (31%) too low and the 3 recombinations 0.28 eV (22%) too high. In rev-vdW-DF2, 29 differences between them of over 0.2 eV (0.87 on average) were 58% off, and 86% had the right sign. So rev-vdW-DF2 missed our pass mark (0.2 eV and 25%, with differences under 50% off and 85% right in sign). RPBE met it. Trends between faces are barely tested. No measured case had a halogen, a precursor or a large ligand, or was on Mo or a silicide. That check is of clean faces. Among spectators only two values were checked, water's binding among O on Ru and CO's barrier to burning among O on Rh (with 0.44 of a layer, against the measured 0.5), and the mean absolute error was 0.18 eV (20% of the mean size) in rev-vdW-DF2, 0.33 (37%) in r²SCAN+rVV10, 0.18 (21%) in optB88-vdW and 0.27 (30%) in RPBE. These are too few for a pass."], "members": [{"member": "none", "rev-vdW-DF2": 1.05, "r²SCAN+rVV10": 0.99, "optB88-vdW": 1.06, "RPBE": 1.93}, {"member": "CO*, 6 in the cell, or 6.2 a nm²", "note": "Its own record lists doubts.", "rev-vdW-DF2": 0.97, "r²SCAN+rVV10": 0.76, "optB88-vdW": 0.92, "RPBE": 1.81}, {"member": "Si*, 14 in the cell, or 14.4 a nm²", "note": "Its own record lists doubts.", "rev-vdW-DF2": 0.55, "r²SCAN+rVV10": 0.52, "optB88-vdW": 0.42, "RPBE": 1.08}], "agreement": {"margin": 0.05, "all methods but RPBE": {"on_each_member's_sign": {"agree": 3, "disagree": 0}, "on_each_pair's_order": {"agree": 3, "disagree": 0}}, "all methods": {"on_each_member's_sign": {"agree": 3, "disagree": 0}, "on_each_pair's_order": {"agree": 3, "disagree": 0}}, "r²SCAN+rVV10 against rev-vdW-DF2": {"on_each_member's_sign": {"agree": 3, "disagree": 0}, "on_each_pair's_order": {"agree": 3, "disagree": 0}, "mean_difference": -0.1, "mean_absolute_difference_as_percent_of_the_mean_size": 11.7, "mean_absolute_difference_in_changes_between_members_as_percent_of_their_mean_size": 36.0}, "optB88-vdW against rev-vdW-DF2": {"on_each_member's_sign": {"agree": 3, "disagree": 0}, "on_each_pair's_order": {"agree": 3, "disagree": 0}, "mean_difference": -0.0567, "mean_absolute_difference_as_percent_of_the_mean_size": 7.4, "mean_absolute_difference_in_changes_between_members_as_percent_of_their_mean_size": 28.0}, "RPBE against rev-vdW-DF2": {"on_each_member's_sign": {"agree": 3, "disagree": 0}, "on_each_pair's_order": {"agree": 3, "disagree": 0}, "mean_difference": 0.75, "mean_absolute_difference_as_percent_of_the_mean_size": 87.5, "mean_absolute_difference_in_changes_between_members_as_percent_of_their_mean_size": 70.0}}}]}